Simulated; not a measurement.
{"formula": "CaZnOSe", "space_group": "P6_3mc", "property": "Seebeck coefficient against doping and temperature", "of": {"carriers": "electrons"}, "method": {"name": "Boltzmann equation at a constant relaxation time, on r²SCAN's bands with spin–orbit coupling", "program": "The DFT code and BoltzTraP2 26.3.1", "known_error": "In our only tests with gaps over 1 eV in r²SCAN, on three oxides and TiCoSb, whose gaps reach 2.2 eV, it fell short of all 14 measured coefficients, typically by a third. Our checks add no k-points between the lines that a note describes, so a value can occasionally be off by several times what they show, above all where many bands cross near an edge, as in a supercell."}, "notes": ["Each mass is that of one parabolic band with as many electrons and the same conductivity or Seebeck coefficient.", "The values without an axis are for grains of all orientations side by side.", "While one sign of carrier conducts, the coefficient depends on how the relaxation time changes with energy, and not on its length. The second set of values has scattering in proportion to the density of states, which in doped crystals missed measurements by more, nearly always falling short, and sometimes had the wrong sign.", "The highest power factor is sought among the dopings of 10¹⁷ to 10²¹ per cm³ that give the coefficient the carriers' own sign, and leave the Fermi level within 0.5 eV of the gap.", "Doping only moves the Fermi level in the static crystal's bands, which is crude at 10²¹ per cm³. Phonon drag and polarons are left out, and whether the crystal can be so doped or so heated isn't calculated.", "The remaining notes are on the crystal's structure and ground state.", "The gap in r²SCAN is typically 20 to 30% too narrow, by our tests."], "caution": "Some of these results are doubtful; see the notes after them.", "structure": {"cell": {"a": 3.862, "c": 11.58}, "sites": [["Ca", "2b", "1/3", "2/3", 0], ["Zn", "2a", 0, 0, 0.2161], ["O", "2a", 0, 0, 0.0522], ["Se", "2b", "1/3", "2/3", 0.3035]], "relaxed_in": "r²SCAN", "starting_structure": "a calculated one, made by putting other elements into a structure from the Materials Project or the Crystallography Open Database and relaxing it with the learned potential PET-OMat"}, "values": {"net_doping_per_cm3": [1e+18, 1e+19, 1e+20, 1e+21], "seebeck_coefficient_microvolt_per_K": {"300 K": [-308, -131, -35, null], "600 K": [-398, -209, -69, null], "900 K": [-453, -260, -101, null]}, "seebeck_coefficient_with_scattering_by_density_of_states_microvolt_per_K": {"300 K": [-262, -94, -15, null], "600 K": [-347, -160, -33, null], "900 K": [-397, -205, -53, null]}, "seebeck_coefficient_by_axis_microvolt_per_K": {"a": {"300 K": [-308, -131, -35, null], "600 K": [-397, -208, -68, null], "900 K": [-452, -259, -100, null]}, "c": {"300 K": [-309, -133, -37, null], "600 K": [-400, -211, -72, null], "900 K": [-456, -263, -104, null]}}, "conductivity_over_relaxation_time_1e18_per_ohm_m_s": {"300 K": [0.12, 1.1, 9.4, null], "600 K": [0.11, 1.1, 9.2, null], "900 K": [0.1, 1.0, 8.9, null]}, "conductivity_over_relaxation_time_by_axis_1e18_per_ohm_m_s": {"a": {"300 K": [0.13, 1.2, 9.9, null], "600 K": [0.12, 1.2, 9.7, null], "900 K": [0.11, 1.1, 9.4, null]}, "c": {"300 K": [0.098, 0.95, 8.2, null], "600 K": [0.093, 0.92, 8.1, null], "900 K": [0.089, 0.88, 7.9, null]}}, "fermi_level_above_the_conduction_band_bottom_eV": {"300 K": [-0.02, 0.06, 0.3, null], "600 K": [-0.11, 0.03, 0.29, null], "900 K": [-0.21, -0.02, 0.27, null]}, "conductivity_mass_in_electron_masses": {"300 K": [0.24, 0.25, 0.3, null], "600 K": [0.26, 0.26, 0.31, null], "900 K": [0.27, 0.28, 0.32, null]}, "seebeck_mass_in_electron_masses": {"300 K": [0.23, 0.24, 0.25, null], "600 K": [0.24, 0.24, 0.26, null], "900 K": [0.24, 0.25, 0.26, null]}, "highest_power_factor_over_relaxation_time_1e10_W_per_m_K2_s": {"300 K": 2.0, "600 K": 5.3, "900 K": 9.5}, "doping_at_that_power_factor_per_cm3": {"300 K": 9e+18, "600 K": 3e+19, "900 K": 5e+19}, "seebeck_coefficient_at_that_power_factor_microvolt_per_K": {"300 K": -136, "600 K": -135, "900 K": -136}, "gap_of_these_bands_eV": 2.62}, "ground_state": {"method": "r²SCAN", "program": "dft", "energy_above_hull_meV_per_atom": 24, "magnetic_order": "none"}, "notes_on_the_results": {"notes": ["The bands have a gap of 2.62 eV, against a gap of 2.73 eV without spin–orbit coupling.", "Within 0.3 eV of their bottom, the conduction bands have minima at Γ (one valley).", "The sums count the calculated bands' states within 1.2 eV of the band edges, with BoltzTraP2's limit on the Fermi function's argument (fd._FD_XMAX) set to 60. For the second set, our script finds the mean squared velocity at each energy in bins of 0.005 meV, on up to eight randomly shifted k-meshes.", "BoltzTraP2 interpolated the bands from 84 k-points that symmetry leaves distinct, and misses further points near the edges by about 1 meV. The crystal's lattice planes lie up to 11.6 Å apart, so each k-point near a band edge was put on a line of 16 across the zone, at right angles to those planes. As a check, the sums were repeated with lines of half as many, and with a Fourier series that is smoother from one line to the next, each time with other random shifts. That changes the given tables of Seebeck coefficients and conductivities by 2% or less, with a coefficient's size taken as at least 86 μV/K and at most 500.", "A null Seebeck coefficient at one doping is where the Fermi level would lie over 0.5 eV beyond the gap, which wasn't calculated."]}, "run_times": {"this_property": ["r²SCAN+SOC single point with band energies, 2 runs (8 atoms, 72 k-points): 12 s (bands at 27 k-points) and 17 s (bands at 42 k-points) on 16 vCPUs (Intel Xeon).", "r²SCAN+SOC single point with band energies (8 atoms, 72 k-points, bands at 6 k-points): 15 s on 4 vCPUs (Intel Xeon).", "r²SCAN+SOC single point with band energies (8 atoms, 72 k-points, bands at 35 k-points): 75 s on 4 vCPUs (Intel Xeon).", "BoltzTraP2, band interpolation and Boltzmann transport, 3 runs (8 atoms, 14 bands): from 23 s to 27 s (both of those: 84 irreducible k-points) on 4 vCPUs (Intel Xeon), summing to 77 s.", "BoltzTraP2, band interpolation and search for valleys (8 atoms, 14 bands, 55 irreducible k-points): 3 s on 4 vCPUs (Intel Xeon).", "Together these used 19 vCPU-minutes."]}}